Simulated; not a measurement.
{"formula": "Nb7Co6", "space_group": "R-3m", "property": "core-level shift in X-ray photoemission", "of": {"line": "Co 2p", "reference": "CoTe₂, in space group 164"}, "method": {"name": "r²SCAN without spin–orbit coupling, with a core electron lifted to the Fermi level on one atom in a supercell of 39 atoms, and the valence electrons relaxed (ΔSCF). Our own script subtracts the reference crystal's result", "program": "VASP 6.6.1", "known_error": "Our only tests on magnets were ten lines of Fe, Co, Ni, NiO, Co₃Sn₂S₂, CuBi₂O₄ and VN (to which r²SCAN gives moments), of which divalent Cu's lay 1.5 eV below the measured one, and the others from 0.7 below to 0.4 above, while in ionic oxides without moments most lines were about 1 eV too high."}, "notes": ["A positive shift is a higher binding energy than the reference's. The initial-state part is from the level's depth in the ground state, and the screening part is positive where the hole is screened less well than in the reference. Satellites, vibrations and surfaces are left out.", "The level's depth is from the crystal's own cell, and the screening part from two runs of the supercell with the same settings, with the hole and without. There the hole's atom is a species of its own, and the others may have softer PAW files.", "The reference was calculated at its structure as relaxed in r²SCAN+rVV10.", "The remaining notes are on the crystal's structure and ground state.", "r²SCAN puts the magnetic metals Cr, Fe and Co too low in energy beside many of their compounds, so one that has been made can seem unstable, most of all where that element is among its competing phases.", "r²SCAN can give a metal moments that are too large, or that the real one lacks, and can choose the wrong order."], "caution": "Some of these results are doubtful; see the notes after them.", "values": {"binding_energy_from_the_fermi_level_eV": 778.31, "binding_energy_shift_eV": 0.25, "initial_state_part_eV": 0.69, "screening_part_eV": -0.44, "counted_from": "the Fermi level", "reference_counted_from": "the Fermi level"}, "structure": {"cell": {"a": 4.969, "c": 26.214}, "sites": [["Nb", "3a", 0, 0, 0], ["Nb", "6c", 0, 0, 0.1654], ["Nb", "6c", 0, 0, 0.3464], ["Nb", "6c", 0, 0, 0.4505], ["Co", "18h", 0.1626, 0.8374, 0.7452]], "relaxed_in": "r²SCAN", "starting_structure": "a calculated one from the Materials Project"}, "ground_state": {"method": "r²SCAN", "program": "our DFT code", "energy_above_hull_meV_per_atom": 41, "magnetic_order": "antiferromagnetic"}, "notes_on_the_results": {"notes": ["The spins were started in the crystal's antiferromagnetic order. The reference, CoTe₂, is calculated with no moments allowed, so any shift includes what the moments themselves do. The calculated moment on Co, if it is real, would split the line into a multiplet. That is left out, since the level is averaged over both spins, so a spectrum's tallest peak may lie elsewhere. The hole changes its atom's valence moment from 1.2 to 0.0 μB. A real line then has satellites, and this is the energy of its best screened part.", "The remaining notes are on the crystal's structure and ground state.", "In its magnetic order, a distortion strains the crystal by up to 1.7% and shifts atoms by up to 0.01 Å, which is averaged out in the structure that is given."]}, "run_times": {"this_property": ["VASP, r²SCAN ground state with its core levels, 2 runs: 1.9 min (3 atoms, 3,600 k-points) and 38 min (13 atoms, 500 k-points, spin-polarised) on 16 vCPUs (AMD EPYC).", "VASP, r²SCAN ΔSCF core-level binding energy from a ground state and a core-hole run, 2 runs: 18 min (54 atoms, 25 k-points) and 59 min (39 atoms, 45 k-points, spin-polarised) on 16 vCPUs (AMD EPYC).", "Together these used 31 vCPU-hours.", "Its runs, timed or not, include those on its reference."]}}